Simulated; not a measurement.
{"formula": "MoMnGaC", "space_group": "P-6m2", "property": "magnetocrystalline anisotropy and orbital moments", "method": {"name": "r²SCAN with spin–orbit coupling, in the projected form, by second variation, summed by tetrahedra", "program": "dft", "known_error": "On 20 ferromagnetic metals in our tests, given their measured structures and orders, it had the measured easy direction for 16 and the anisotropy constant within a factor of two for 10, but another order can reverse its sign. r²SCAN has no unique form for spins that can tilt. On 60 random magnets with small cells, in the DFT code but with smearing, older PAW data and coarser k-meshes, the spin–orbit part in its multicollinear form, which we trust less, differed from the projected form's by a median of 21%, and had the other sign for 6. In the projected form, second variation came within 10% of self-consistent runs for 56 of the 58 of those that had both."}, "notes": ["The anisotropy is for 0 K, and includes the dipolar energy. We haven't tested the orbital moments against measurements.", "The remaining notes are on the crystal's structure and ground state.", "r²SCAN can give a metal moments that are too large, or that the real one lacks, and can choose the wrong order."], "caution": "Some of these results are doubtful; see the notes after them.", "structure": {"cell": {"a": 2.981, "c": 12.835}, "sites": [["Mo", "2g", 0, 0, 0.3323], ["Mn", "2h", "1/3", "2/3", 0.1577], ["Ga", "1a", 0, 0, 0], ["Ga", "1d", "1/3", "2/3", 0.5], ["C", "2i", "2/3", "1/3", 0.2366]], "relaxed_in": "r²SCAN", "starting_structure": "a calculated one from the Open Quantum Materials Database"}, "values": {"anisotropy_constant_MJ_per_m3": -0.32, "anisotropy_energy_meV_per_magnetic_atom": -0.098, "easy_plane_at_right_angles_to": "c", "direction_is_clear_of_the_k_point_error": true, "orbital_moments_μB": {"spins along c": {"Mo": -0.004, "Mn": 0.018}, "spins along a": {"Mo": -0.003, "Mn": 0.025}}}, "ground_state": {"method": "r²SCAN", "program": "dft", "energy_above_hull_meV_per_atom": 65, "magnetic_order": "antiferromagnetic"}, "notes_on_the_results": {"notes": ["In the calculated order, spins are parallel out to 2.98 Å, and opposed in all of the Mn–Mn pairs at 4.05 Å and in all at 5.03 Å. The real crystal's pattern can be another.", "Spin–orbit coupling is added to the collinear state by second variation. In r²SCAN the spin moments within atomic spheres are Mo ±0.09, Mn ±2.46, C ±0.13 μB.", "The spins lie in the plane at right angles to c. Along c they cost 0.098 meV per magnetic atom more, so K = −0.317 MJ/m³, to within about 0.105 from the k-points and how they are summed.", "In meV per magnetic atom, the energy along a less that along c is made of +0.003 from spin–orbit coupling in second variation with smearing, +0.010 from removing the smearing and −0.111 from the dipolar fields between the atoms (without a sample's shape). Half the change in each element's spin–orbit energy is Mo −0.055, Mn +0.055, Ga +0.002, C +0.001. That splits what two elements cause together equally between them, and would add up to the first part if second order were exact. The shares leave out what removing the smearing adds, so they are at best a rough guide to which element causes the anisotropy.", "Orbital moments are means over a site's atoms, projected on orthogonalised (Löwdin) atomic orbitals, in second variation, and positive where parallel to the atom's spin.", "The elements' parts nearly cancel, so second variation may be far off a self-consistent result.", "The dipolar part is summed over the spin density of the run without spin–orbit coupling. It leaves out each atom's field on itself, taking an atom to be all the points that lie nearest to it. With touching spheres as the atoms, it would be −0.108 meV per magnetic atom, in place of −0.111.", "In its projected form, r²SCAN sees the spin density only along the direction that is being tested, so a tilt of the spins away from that direction has no exchange field.", "The finest k-mesh has 11,907 points. The directions' energies are summed on it by tetrahedra, which have no smearing but converge more slowly with the k-mesh. The density, the spin and orbital moments and the elements' shares have a Gaussian smearing of 0.1 eV. The PAW data and the cutoff, of 528 eV, are the defaults of the DFT code."]}, "run_times": {"this_property": ["r²SCAN single point (8 atoms, 441 k-points, spin-polarised): 18 s on 4 vCPUs (Intel Xeon).", "NumPy and SciPy, dipolar sum over the spin density: 4 s on 4 vCPUs (Intel Xeon).", "r²SCAN single point with force-theorem magnetic anisotropy, continued from the converged state, 2 runs (8 atoms, 441 k-points, spin-polarised): 2.4 min (3,528-point k-mesh for the non-self-consistent bands) and 5.5 min (11,907-point k-mesh for the non-self-consistent bands) on 4 vCPUs (Intel Xeon).", "Together these used 33 vCPU-minutes."]}}